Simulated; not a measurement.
{"formula": "SrP7", "space_group": "P2_1/c", "property": "band gap under pressure", "method": {"name": "r²SCAN, from cells of slightly less and more volume with the shape and atoms relaxed, at 0 K", "program": "dft", "known_error": "In our tests of r²SCAN on nine mostly stiff crystals without moments, the gap's dE/d ln V was on average 1.0 eV from the measured one and its dE/dP 7 meV per GPa, though a soft crystal's error per GPa can be many times that."}, "notes": ["The remaining notes are on the crystal's structure and ground state.", "The gap in r²SCAN is typically 20 to 30% too narrow, by our tests."], "values": {"gap_slope_with_pressure_meV_per_GPa": -31.3, "gap_slope_with_log_volume_eV": 1.25, "least_direct_gap_slope_with_log_volume_eV": 1.14, "hydrostatic_bulk_modulus_GPa": 40.1}, "structure": {"cell": {"a": 10.847, "b": 5.758, "c": 13.675, "beta": 124.22}, "sites": [["Sr", "4e", 0.2475, 0.1066, 0.2868], ["P", "4e", 0.0003, 0.537, 0.9199], ["P", "4e", 0.0432, 0.2033, 0.8699], ["P", "4e", 0.2125, 0.0526, 0.0433], ["P", "4e", 0.2157, 0.7053, 0.975], ["P", "4e", 0.3708, 0.5936, 0.277], ["P", "4e", 0.4119, 0.5638, 0.1378], ["P", "4e", 0.4167, 0.2163, 0.0708]], "relaxed_in": "r²SCAN", "starting_structure": "a guess, made by putting other elements into another crystal's structure, and relaxing or resizing it with learned potentials"}, "ground_state": {"method": "r²SCAN", "program": "dft", "energy_above_hull_meV_per_atom": 0, "band_gap_eV": 1.26, "magnetic_order": "none"}, "notes_on_the_results": {"notes": ["With 2% less and more volume (steps of 0.02 in ln V), and the shape and atoms relaxed, the pressure changes by +0.84 and −0.76 GPa, which is a bulk modulus of 40.1 GPa. Each 1% of volume changes a by 0.40%, b by 0.17% and c by 0.51%, and the angles too.", "The r²SCAN gap changes by −25 meV when squeezed and by +25 meV when stretched, so dE/d ln V is 1.25 eV and dE/dP is −31.3 meV per GPa.", "The least direct gap changes by −23 meV when squeezed and by +23 meV when stretched, so its dE/d ln V is 1.14 eV and its dE/dP is −28.5 meV per GPa."]}, "run_times": {"this_property": ["r²SCAN relaxation in a fixed cell, 9 runs (32 atoms, 60 k-points): from 25 s (3 steps) to 42 s (5 steps) on 16 vCPUs (AMD EPYC), summing to 4.8 min.", "r²SCAN single point with band energies, 3 runs (32 atoms, 18 k-points, bands at 29 k-points): 15 to 17 s each on 16 vCPUs (AMD EPYC), summing to 47 s.", "Together these used 89 vCPU-minutes."]}}